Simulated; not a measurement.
{"formula": "BaY2Mo4O16", "space_group": "C2/c", "property": "Bader charges", "method": {"name": "r²SCAN, with Bader's analysis of the density", "program": "our DFT code", "known_error": "In our tests on over 100 crystals, our DFT code's and VASP's mean charges of an element differed by 0.01 e in the median, and by about 0.3 e at most, in perchlorates, where our DFT code's match a calculation with all the electrons."}, "notes": ["Sites are numbered by element in the order of the structure's list, and are given only where an element's atoms differ by 0.05 e or more.", "A Bader charge is not an oxidation state: in a salt it's usually smaller, and in an alloy it also counts how the atoms share the space.", "Our own script averages the atoms' charges, and gives any maximum of the density on a bond between two like atoms of a non-metal or metalloid to those atoms.", "The remaining notes are on the crystal's structure and ground state.", "In a wide-gap oxide of Ti, V, Nb, Ta, Mo or W, the gap in r²SCAN is typically 0 to 15% below the measured edge of absorption, by our tests."], "values": {"mean_charges_e": {"Ba": 1.73, "Y": 2.33, "Mo": 2.75, "O": -1.09}, "charges_of_unlike_sites_e": {"O1": -0.91, "O2": -1.01, "O3": -1.2, "O4": -1.22, "O5": -0.97, "O6": -1.08, "O7": -1.14, "O8": -1.18}, "mean_basin_volumes_Å3": {"Ba": 24.7, "Y": 12.1, "Mo": 9.7, "O": 14.4}}, "structure": {"cell": {"a": 5.221, "b": 12.543, "c": 19.461, "beta": 91.94}, "sites": [["Ba", "4e", 0, 0.0325, 0.25], ["Y", "8f", 0.0026, 0.148, 0.4682], ["Mo", "8f", 0.0017, 0.2573, 0.8528], ["Mo", "8f", 0.013, 0.441, 0.0907], ["O", "8f", 0.1221, 0.4168, 0.3319], ["O", "8f", 0.1311, 0.1361, 0.828], ["O", "8f", 0.1601, 0.3301, 0.0439], ["O", "8f", 0.1718, 0.2387, 0.567], ["O", "8f", 0.2077, 0.3028, 0.7109], ["O", "8f", 0.229, 0.4514, 0.6024], ["O", "8f", 0.238, 0.1508, 0.1323], ["O", "8f", 0.2435, 0.0175, 0.535]], "relaxed_in": "r²SCAN", "starting_structure": "a calculated one from the Materials Project"}, "ground_state": {"method": "r²SCAN", "program": "our DFT code", "energy_above_hull_meV_per_atom": 0, "magnetic_order": "none"}, "run_times": {"this_property": ["Our DFT code, r²SCAN single point with Bader charges (46 atoms, 75 k-points): 18 s on 16 vCPUs (AMD EPYC)."]}}